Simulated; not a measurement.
{"formula": "SrUBr6", "space_group": "C2/c", "property": "electric field gradients and quadrupole couplings", "method": {"name": "r²SCAN+rVV10", "program": "dft", "known_error": "In our tests on 74 crystals, none a known magnet or with a U, 83 quadrupole couplings lay typically 10% from the measured ones, but small ones can be far off, and in four salts with nearly degenerate d orbitals Fe's Mössbauer splittings were mostly 1.6 to 3 times too large."}, "notes": ["The gradients are for atoms at rest. Vzz is the tensor's principal value of largest size. A coupling is the size of eQVzz/h, for the isotope's tabulated quadrupole moment Q (Stone, IAEA, INDC(NDS)-0833, 2021). A site's number counts its element's sites in the structure's order.", "Spin–orbit coupling is left out, which can move the gradients at and beside U. In our tests it moved some heavy elements' by next to nothing, and Bi's in Bi₂Se₃ by over half.", "The gradients are those of the magnetic state, whose order, uneven filling of the orbitals or slight distortion can give a site a gradient or an asymmetry that the structure's symmetry forbids. Where it makes a site's atoms differ, the largest is given. An NQR line leaves out the hyperfine field of that order, which would split it.", "The remaining notes are on the crystal's structure and ground state.", "A partly filled 5f shell has several states in r²SCAN, and a calculation can end in one that is up to 0.1 eV per atom above the lowest, with another gap and another ranking of the magnetic orders.", "The ground state's moments on uranium are the spins alone, without the orbital moments that spin–orbit coupling brings. The real moments on uranium, and their order, may be quite different, or they may vanish.", "r²SCAN puts the filled 5f levels of uranium too high and the empty ones too low, so the real gap may be much wider than r²SCAN's, as it was by 1.5 to 2 eV in our tests of three dioxides.", "With spin–orbit coupling a gap in r²SCAN+rVV10 is usually too narrow, so it needn't be nearer the real one than the gap without.", "r²SCAN+rVV10 can choose the wrong magnetic order, or give one to a crystal that really has none."], "caution": "Some of these results are doubtful; see the notes after them.", "values": {"sites": {"Sr": {"Vzz_1e21_V_per_m2": 2.5, "asymmetry": 0.43, "isotope": "87Sr", "quadrupole_coupling_size_MHz": 18.5, "highest_NQR_line_MHz": 3.03}, "U": {"Vzz_1e21_V_per_m2": null}, "Br1": {"Vzz_1e21_V_per_m2": -7.39, "asymmetry": 0.99, "isotope": "79Br", "quadrupole_coupling_size_MHz": 55.1, "highest_NQR_line_MHz": 31.7}, "Br2": {"Vzz_1e21_V_per_m2": -8.88, "asymmetry": 0.74, "Vzz_axis": "at 89° to its shortest bond (to U)", "isotope": "79Br", "quadrupole_coupling_size_MHz": 66.3, "highest_NQR_line_MHz": 36.0}, "Br3": {"Vzz_1e21_V_per_m2": -8.03, "asymmetry": 0.99, "isotope": "79Br", "quadrupole_coupling_size_MHz": 60.0, "highest_NQR_line_MHz": 34.5}}}, "structure": {"cell": {"a": 7.634, "b": 12.697, "c": 12.715, "beta": 101.81}, "sites": [["Sr", "4e", 0, 0.0775, 0.25], ["U", "4e", 0, 0.4172, 0.25], ["Br", "8f", 0.107, 0.2625, 0.1225], ["Br", "8f", 0.1136, 0.4259, 0.6278], ["Br", "8f", 0.1533, 0.0839, 0.6195]], "relaxed_in": "r²SCAN+rVV10", "starting_structure": "a guess, made by putting other elements into another crystal's structure, and relaxing or resizing it with learned potentials"}, "ground_state": {"method": "r²SCAN+rVV10", "program": "dft", "energy_above_hull_meV_per_atom": 38, "magnetic_order": "ferromagnetic", "kind_of_order_is_decided_in_this_method": false}, "notes_on_the_results": {"notes": ["In 10²¹ V/m², Vzz comes out as −7.48 (asymmetry 0.86) at U. That isn't given as a value, since the f shell may be partly filled, and this calculation can't be relied on for which of its orbitals are filled.", "By Löwdin's projections, Br1's p orbital along the axis of Vzz holds 1.81 electrons, and the two across it 1.74 each on average; Br2's p orbital along the axis of Vzz holds 1.82 electrons, and the two across it 1.73 each on average; Br3's p orbital along the axis of Vzz holds 1.83 electrons, and the two across it 1.75 each on average. These counts move charge from anions to cations, so they compare only between sites with like neighbours, and to about 0.03 electron. In our tests an imbalance of under 0.2 electron followed the gradient poorly.", "Where the asymmetry is near 1, Vzz's sign and axis say little.", "The remaining notes are on the crystal's structure and ground state.", "The magnetic order is undecided, since the states that were compared may fill their orbitals differently."]}, "run_times": {"this_property": ["r²SCAN+rVV10 single point with electric field gradients (16 atoms, 63 k-points, spin-polarised): 2.9 min on 16 vCPUs (Intel Xeon).", "r²SCAN+rVV10 single point (16 atoms, 63 k-points, spin-polarised): 2.2 min on 16 vCPUs (Intel Xeon).", "Together these used 81 vCPU-minutes."]}}